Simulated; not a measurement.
{"formula": "C10H16Br2N2Ni", "space_group": "P-1", "property": "Bader charges", "method": {"name": "r²SCAN+rVV10, with Bader's analysis of the density", "program": "our DFT code", "known_error": "In our tests on over 100 crystals, our DFT code's and VASP's mean charges of an element differed by 0.01 e in the median, and by about 0.3 e at most, in perchlorates, where our DFT code's match a calculation with all the electrons."}, "notes": ["Sites are numbered by element in the order of the structure's list, and are given only where an element's atoms differ by 0.05 e or more.", "A Bader charge is not an oxidation state: in a salt it's usually smaller, and in an alloy it also counts how the atoms share the space.", "Our own script averages the atoms' charges, and gives any maximum of the density on a bond between two like atoms of a non-metal or metalloid to those atoms.", "The remaining notes are on the crystal's structure and ground state.", "Without a U, the gap in r²SCAN+rVV10 of a compound with moments on an open d shell can be several times too narrow.", "r²SCAN+rVV10 can choose the wrong magnetic order, or give one to a crystal that really has none."], "values": {"mean_charges_e": {"N": -1.22, "H": 0.07, "Ni": 1.04, "C": 0.16, "Br": -0.62}, "charges_of_unlike_sites_e": {"N1": -1.1, "N2": -1.33, "H1": 0.03, "H2": 0.02, "H3": 0.0, "H4": 0.09, "H5": 0.41, "H6": 0.1, "H7": 0.03, "H8": 0.03, "H9": 0.06, "H10": 0.0, "H11": 0.03, "H12": 0.04, "H13": 0.04, "H14": 0.1, "H15": 0.03, "H16": 0.07, "C1": -0.03, "C2": 0.5, "C3": 0.34, "C4": -0.02, "C5": -0.04, "C6": 0.53, "C7": 0.01, "C8": 0.34, "C9": -0.03, "C10": -0.02, "Br1": -0.66, "Br2": -0.59}, "mean_basin_volumes_Å3": {"N": 10.9, "H": 6.5, "Ni": 11.2, "C": 9.3, "Br": 36.9}}, "structure": {"cell": {"a": 7.84, "b": 8.446, "c": 10.318, "alpha": 75.7, "beta": 90.07, "gamma": 71.97}, "sites": [["N", "2i", 0.1995, 0.0401, 0.1901], ["N", "2i", 0.1953, 0.7009, 0.3822], ["H", "2i", -0.0063, 0.5385, 0.8152], ["H", "2i", 0.0477, 0.6473, 0.9278], ["H", "2i", 0.0729, 0.7162, 0.7547], ["H", "2i", 0.0536, 0.6692, 0.5488], ["H", "2i", 0.1321, 0.0537, 0.1007], ["H", "2i", 0.2108, 0.3518, 0.6308], ["H", "2i", 0.2631, 0.2005, 0.2923], ["H", "2i", 0.2726, 0.2846, -0.0127], ["H", "2i", 0.2596, 0.7663, 0.1027], ["H", "2i", 0.3038, 0.4172, 0.088], ["H", "2i", 0.4614, 0.21, 0.108], ["H", "2i", 0.4573, 0.9003, 0.2852], ["H", "2i", 0.4498, 0.9596, 0.1091], ["H", "2i", 0.4518, 0.2147, 0.4954], ["H", "2i", 0.4905, 0.6678, 0.1519], ["H", "2i", 0.4757, 0.6026, 0.7092], ["Ni", "2i", 0.0476, 0.9481, 0.3308], ["C", "2i", 0.0114, 0.3351, 0.1729], ["C", "2i", 0.1589, 0.6023, 0.4952], ["C", "2i", 0.2046, 0.2146, 0.1923], ["C", "2i", 0.2465, 0.4273, 0.54], ["C", "2i", 0.3185, 0.2844, 0.0875], ["C", "2i", 0.3242, 0.6292, 0.309], ["C", "2i", 0.3638, 0.7406, 0.1834], ["C", "2i", 0.3784, 0.9133, 0.1935], ["C", "2i", 0.3794, 0.3515, 0.4649], ["C", "2i", 0.4189, 0.4533, 0.3496], ["Br", "2i", 0.1479, 0.0821, 0.8461], ["Br", "2i", 0.2115, -0.002, 0.5283]], "relaxed_in": "r²SCAN+rVV10", "starting_structure": "a measured one from the Crystallography Open Database"}, "ground_state": {"method": "r²SCAN+rVV10", "program": "our DFT code", "energy_above_hull_meV_per_atom": 133, "magnetic_order": "antiferromagnetic"}, "notes_on_the_results": {"notes": ["The basins leave out 3% of the cell, where the density is under 0.001 electrons per bohr³.", "The remaining notes are on the crystal's structure and ground state.", "Its volume ends 6% smaller than in the measured structure from which it began. The calculation leaves out thermal and zero-point expansion."]}, "run_times": {"this_property": ["Our DFT code, r²SCAN+rVV10 single point with Bader charges (62 atoms, 75 k-points, spin-polarised): 3.0 min on 16 vCPUs (AMD EPYC)."]}}